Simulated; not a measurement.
{"step": "RhCl(PF3)2* + B* → Rh(PF3)2* + BCl*", "covered_by": "B*, 37 in the cell, or 23.5 a nm²", "face": "Rh(111)", "about": "Part of a network of reactions for the thermal atomic layer deposition of Rh on itself. The slab was cut from the crystal at rev-vdW-DF2's lattice (a = 3.811 Å), and is 6.6 Å thick, with its lowest 50% of atoms held. In rev-vdW-DF2's tests of this slab with Cl, CO and an adatom, a finer k-mesh than the energies' moved an energy of adsorption by up to 0.01 eV (0.6%), a wider cell (where the site was the same) by 0.04 eV (2.1%), and more held layers by 0.06 eV (3.0%), where the percentages are of those energies' mean size. The clean slab has no moment in rev-vdW-DF2, but r²SCAN+rVV10 has a magnetic state that is 3 meV an atom lower, which isn't used.", "method": "Plane-wave PAW DFT in our DFT code. rev-vdW-DF2 made the structures and vibrations, from starts that learned potentials proposed, and r²SCAN+rVV10, optB88-vdW and RPBE are single points on those structures. optB88-vdW is close kin to rev-vdW-DF2, so their agreement shows little. RPBE has no dispersion, so it binds large fragments too weakly, to the slab and to each other. A star marks what is adsorbed. Energies are electronic, with no zero-point energy unless they say so. PET-MAD ran with D3 dispersion. The slab is Rh100, with its lowest 50 atoms held, in a cell of 1.57 nm² by 27.5 Å, with a dipole correction. Its k-mesh is 2×2 shifted for structures and 3×3 for energies, which are extrapolated from a Gaussian smearing of 0.2 eV. Each energy had a search for lower electronic states. rev-vdW-DF2's also tested for a magnet, and the other methods have spin only where it found one. In a bond or a structure the slab's atoms are marked (s) and the layer's (l), and z is from the slab's highest atom under the layer alone. Atoms count as bonded within 1.22 times the sum of their covalent radii plus 0.1 Å, and hollows of different stacking aren't told apart. Wavenumbers are with the slab held still, so by the reduced mass the stretch of a bond to one of its atoms is too low, by up to about half where that atom is much the lighter. The layer is held still too, so the stretch of a heavy atom's bond to one of its light atoms can be several times too low. The layer serves as the surface. Its atoms stay near their places in the lowest arrangement found in which all touch the slab, and none of the slab's moves by over about 1.8 Å. Each energy is taken against that layer alone. Whatever the equation names is added to the whole layer. Whether such a layer would form, or last at a process's temperature, isn't tested here. Each reactant and product is at its lowest found, in a cell of its own with the whole layer.", "the_layer_alone_in_rev-vdW-DF2": {"copies_by_their_bonds": {"B to 3 Rh": 19, "B to 2 Rh": 11, "B to 1 Rh": 7}, "contacts_of_bonding_length_between_copies": {"B–B": 61}}, "search": "The learned potential PET-MAD began 18 scans and 40 guesses with the bonds half made, and refined the lowest. Another search began from a low pose of RhCl(PF3)2* that DFT had relaxed. DFT tried only the lowest few paths, and a lower one may exist. Moves between sites are taken to be faster than the step.", "known_errors": ["Against 15 barriers of small molecules on Ru, Rh, Ir and NiAl, derived from measurements (three are those of functionals that match molecular beams, one of them RPBE), the mean absolute error was 0.41 eV (46% of the mean size) in rev-vdW-DF2, 0.50 (55%) in r²SCAN+rVV10, 0.35 (39%) in optB88-vdW and 0.16 (18%) in RPBE. On average rev-vdW-DF2 put the 7 from the gas 0.56 eV (77%) too low, the 5 splittings on the surface 0.29 eV (31%) too low and the 3 recombinations 0.28 eV (22%) too high. In rev-vdW-DF2, 29 differences between them of over 0.2 eV (0.87 on average) were 58% off, and 86% had the right sign. So rev-vdW-DF2 missed our pass mark (0.2 eV and 25%, with differences under 50% off and 85% right in sign). RPBE met it. Trends between faces are barely tested. No measured case had a halogen, a precursor or a large ligand, or was on Mo or a silicide.", "In all 26 whole reactions that were checked against tabulated enthalpies (of metal halides, carbonyls and RuO₄), all four methods put the way from the gaseous precursor to the film too far uphill, by a mean 1.6 to 1.9 eV a molecule (47% to 57% of the mean size). Their spread doesn't show this error, and how it's shared among the steps is unknown.", "That check is of clean faces. Among spectators only two values were checked, water's binding among O on Ru and CO's barrier to burning among O on Rh (with 0.44 of a layer, against the measured 0.5), and the mean absolute error was 0.18 eV (20% of the mean size) in rev-vdW-DF2, 0.33 (37%) in r²SCAN+rVV10, 0.18 (21%) in optB88-vdW and 0.27 (30%) in RPBE. These are too few for a pass.", "A lower arrangement may exist. A fragment that is no step's reactant has seldom had such a start.", "Of 161 random states and tops on covered faces, a search twice as long from another seed found one lower by over 0.1 eV for 29 (18%), by 1.12 eV at most, and only a higher one for 25. It found one for 1 of the 2 that had none.", "In 14 random cases with no spin in the narrower cells, VASP's r²SCAN+rVV10 gave the saddles' heights over their two ends within 0.008 eV of this program's on average (1.0% of their mean size), and 0.04 eV at worst."], "outcome": "The top is a saddle that was converged on DFT's forces, with a negative curvature along its mode. DFT relaxations from its two sides gave the structures before and after it. Those could stop at 0.05 eV/Å, so either may be a shelf and no true minimum.", "top_above_the_reactants_eV": {"covered": {"rev-vdW-DF2": 1.33, "r²SCAN+rVV10": 1.26, "optB88-vdW": 1.44, "RPBE": 1.64, "range": "0.38 eV, 27% of their mean size (0.18 eV without RPBE)"}}, "rise_of_the_top_from_the_clean_face_eV": {"rev-vdW-DF2": -0.13, "r²SCAN+rVV10": 0.14, "optB88-vdW": 0.06, "RPBE": -0.03, "range": "0.27 eV, of values near zero (0.27 eV without RPBE)", "signs": "differ"}, "rates": {"about": "By transition-state theory, at kT/h over the highest in free energy of the top and the two sides, with no tunnelling, diffusion or count of equivalent paths. Where two fragments meet, a constant is per site, and is to be multiplied by both coverages. The adsorbate's atoms vibrate harmonically on a rigid slab, with imaginary modes and those under 50 cm⁻¹ raised to that, which understates the entropy of what is loosely bound. They leave out the layer's own vibrations and the entropy of its arrangements. The products apart have no energy here, so no rise to them is counted.", "°C": [200, 300, 400], "forward": {"rev-vdW-DF2_zero_point_change_to_the_top_eV": -0.03, "rev-vdW-DF2_prefactor_over_the_top_at_300_°C_per_s": "3.1e+12", "log10_rate_constant_per_s": {"rev-vdW-DF2": [-1.4, 1.1, 2.8], "r²SCAN+rVV10": [-0.7, 1.6, 3.3], "optB88-vdW": [-2.6, 0.1, 1.9], "RPBE": [-4.7, -1.7, 0.4], "range": [4.0, 3.3, 2.9], "range_without_RPBE": [1.9, 1.5, 1.4]}}}, "in_rev-vdW-DF2": {"apart": {"RhCl(PF3)2*": "Rh to 4 B and 1 Rh; Cl to 1 B", "B*": "B to 4 B and 2 Rh"}, "along_the_path": {"before": {"eV_against_the_top_on_the_structures_mesh": -0.05, "parting_Rh1–Cl2_Å": 2.46, "forming_Cl2–B11_Å": 3.04, "bonded": "Rh to 4 B and 1 Rh; B to 2 B and 3 Rh"}, "top": {"eV_against_the_top_on_the_structures_mesh": 0.0, "parting_Rh1–Cl2_Å": 2.53, "forming_Cl2–B11_Å": 2.44, "bonded": "Rh to 4 B and 1 Rh; B to 2 B and 3 Rh"}, "after": {"eV_against_the_top_on_the_structures_mesh": -0.3, "parting_Rh1–Cl2_Å": 3.7, "forming_Cl2–B11_Å": 1.82, "bonded": "Rh to 4 B and 1 Rh; B to 2 B and 3 Rh"}}, "at_the_top": {"bonds_to_the_slab_Å": {"Rh1–B(l)": [2.13, 2.18, 2.29, 2.47], "Rh1–Rh(s)": [3.05], "B11–B(l)": [1.75, 1.8], "B11–Rh(s)": [2.1, 2.12, 2.16]}, "own_bonds_Å": {"Rh1–Cl2": 2.53, "Rh1–P4": 2.31, "F3–P4": 1.57, "P4–F5": 1.58, "P4–F6": 1.57, "Rh1–P8": 2.25, "F7–P8": 1.57, "P8–F9": 1.57, "P8–F10": 1.57}, "bader_charge_e": 0.14, "bader_charges_e": {"Rh1": 0.04, "Cl2": -0.46, "F3": -0.79, "P4": 2.44, "F5": -0.79, "F6": -0.8, "F7": -0.8, "P8": 2.51, "F9": -0.78, "F10": -0.79, "B11": 0.35}, "work_function_eV": {"the_layer_alone": 5.3, "with_it": 5.12}, "wavenumbers_cm-1": "59i 38 45 50 53 60 91 102 117 127 140 171 174 187 205 222 234 242 338 349 354 358 370 470 485 517 622 801 829 837 850 856 866", "structure_Å": "Rh1 0.00 0.00 2.79; Cl2 -1.73 -1.78 3.27; F3 1.79 -2.21 4.65; P4 1.58 -0.69 4.32; F5 1.33 -0.19 5.80; F6 3.08 -0.24 4.22; F7 -2.33 2.06 4.05; P8 -1.01 1.28 4.34; F9 -1.44 0.58 5.67; F10 -0.16 2.47 4.94; B11 -2.68 -2.48 1.12; Rh(s) -0.03 -0.76 -0.17; B(l) -1.37 0.14 1.16; B(l) 1.13 -1.62 1.30; B(l) -0.34 1.69 1.46; B(l) 1.34 1.68 1.98; Rh(s) -4.15 -3.08 -0.34; Rh(s) -1.31 -3.09 -0.34; Rh(s) -2.74 -0.83 -0.20; B(l) -1.86 -3.97 1.51; B(l) -3.54 -4.02 1.48"}}, "notes": ["The equation's B* is a further atom on the whole layer, which is often bound more weakly than the layer's own, and its coverage isn't the layer's. Handing the same piece to the layer's own atoms is another step, the plain splitting.", "Some of the clean face's values are from a cell of another width."], "doubts": ["Some of these results are doubtful; see the notes after them."], "notes_on_the_results": {"doubts": ["RhCl(PF3)2* moves distant atoms of the slab or the layer by up to 0.97 Å, so its energy may include a change of the face itself.", "On PET-MAD 19 of 112 starts of RhCl(PF3)2* broke up, so it may split as it lands. Its state is only the lowest that stayed whole.", "B* moves distant atoms of the slab or the layer by up to 0.74 Å, so its energy may include a change of the face itself.", "The top moves an atom of the slab or the layer by 1.07 Å, so it doesn't simply lie on the face as that was cut."]}, "run_times": ["a search for a fragment's layers with the learned potential PET-MAD (137 atoms): 9,647 s on 16 vCPUs (Intel Xeon).", "anneals by molecular dynamics, and relaxations with a learned potential, and not DFT (137 atoms): 132 s on one shared H100.", "relaxations with a learned potential, and not DFT (137 atoms): 2 s on one shared H100.", "rev-vdW-DF2 relaxation of a slab in our DFT code, 5 runs (137 atoms): 223 to 568 s each on 16 vCPUs (AMD EPYC, Intel Xeon).", "rev-vdW-DF2 single point on a slab in our DFT code, with a search for lower electronic states, 2 runs (137 atoms): 65 to 3,332 s each on 16 vCPUs (AMD EPYC, Intel Xeon).", "a search for a fragment's poses with the learned potential PET-MAD (147 atoms): 2,231 s on 16 vCPUs (AMD EPYC).", "a search for a step's saddles with the learned potential PET-MAD, 2 runs (148 atoms): 1,947 to 1,953 s each on 16 vCPUs (Intel Xeon).", "rev-vdW-DF2 search for a saddle and its ends in our DFT code, with the learned potential PET-MAD choosing the steps, 2 runs (148 atoms): 1,866 to 2,278 s each on 16 vCPUs (AMD EPYC, Intel Xeon).", "a run of our DFT code that needed more memory, 2 runs (137 to 148 atoms): 407 to 1,018 s each on 16 vCPUs (AMD EPYC).", "rev-vdW-DF2 single point on a slab in our DFT code, with a search for lower electronic states, 2 runs (137 to 148 atoms): 461 to 652 s each on 32 vCPUs (AMD EPYC).", "r²SCAN+rVV10 single point on a slab in our DFT code, with a search for lower electronic states, 2 runs (137 to 148 atoms): 564 to 2,176 s each on 16 vCPUs (Intel Xeon).", "optB88-vdW single point on a slab in our DFT code, with a search for lower electronic states, 2 runs (137 to 148 atoms): 139 to 504 s each on 16 vCPUs (AMD EPYC, Intel Xeon).", "RPBE single point on a slab in our DFT code, with a search for lower electronic states, 2 runs (137 to 148 atoms): 116 to 168 s each on 16 vCPUs (AMD EPYC, Intel Xeon).", "rev-vdW-DF2 force constants of an adsorbate by finite differences in our DFT code, 2 runs (148 atoms): 2,627 to 2,869 s each on 16 vCPUs (Intel Xeon)."]}